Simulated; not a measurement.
{"formula": "Sr2PdAu3Al4", "space_group": "P-4m2", "property": "phonon-limited electrical resistivity", "method": {"name": "Harmonic phonons and their coupling to the electrons by linear response in PBEsol, with spin–orbit coupling, and then the Boltzmann equation, whose result our own script scales to the converged plasma energy", "program": "dft", "known_error": "In our tests on 16 heavy metals it gave 0.6 to 1.3 times the measured resistivities, and typically 0.85 times."}, "notes": ["The mesh of phonons stands for a supercell 13 Å wide. The electrons' smearing of 0.4 eV, with which the phonons were calculated, can hide a weak charge-density wave. For the sums over the Fermi surface, the phonons and their coupling were interpolated onto a much denser mesh.", "The resistivity that is given without an axis is the inverse of the conductivity's mean over directions, the mean free path is a mean too, and the plasma energy a root mean square.", "Spin fluctuations are left out, and if they are strong here they would add to the resistivity.", "In our tests on 19 superconductors, which were without spin–orbit coupling, λ in PBEsol missed the value inferred from experiment by a factor of 1.4 on average.", "It's in PBEsol since we don't run r²SCAN's linear response with spin–orbit coupling."], "caution": "Some of these results are doubtful; see the notes after them.", "values": {"resistivity_300K_microohm_cm": 30, "resistivity_by_axis_300K_microohm_cm": {"a": 24, "c": 62}, "resistivity_rise_300K_percent_per_K": 0.35, "resistivity_77K_microohm_cm": 5.9, "resistivity_of_8nm_wire_along_best_of_three_axes_300K_microohm_cm": 36, "current_weighted_mean_free_path_300K_nm": 5.3, "drude_lifetime_300K_fs": 8.4, "electronic_thermal_conductivity_by_wiedemann_franz_300K_W_per_m_K": 24, "plasma_energy_eV": 4.4, "plasma_energy_by_axis_eV": {"a": 5.0, "c": 3.0}, "root_mean_square_fermi_speed_1e6_m_per_s": 0.55, "states_of_both_spins_at_fermi_level_per_eV_per_atom": 0.51, "electron_phonon_coupling_lambda": 0.5, "transport_electron_phonon_coupling": 0.53, "phonon_energy_below_which_half_of_the_transport_coupling_lies_meV": 8.6, "phonon_energy_below_which_half_of_the_resistivity_at_77K_lies_meV": 6.9}, "structure": {"cell": {"a": 4.484, "c": 10.405}, "sites": [["Sr", "2g", 0, 0.5, 0.2461], ["Pd", "1a", 0, 0, 0], ["Au", "1b", 0.5, 0.5, 0], ["Au", "2g", 0, 0.5, 0.632], ["Al", "1c", 0.5, 0.5, 0.5], ["Al", "1d", 0, 0, 0.5], ["Al", "2g", 0, 0.5, 0.8826]], "relaxed_in": "r²SCAN", "starting_structure": "a calculated one from the Alexandria database"}, "ground_state": {"method": "r²SCAN", "program": "dft", "energy_above_hull_meV_per_atom": 16, "magnetic_order": "none"}, "notes_on_the_results": {"notes": ["The values aren't for the structure given, but for the one to which it relaxes again in PBEsol without spin–orbit coupling, where its volume is 2.0% smaller.", "In μΩ cm, the resistivity is 1207 times the transport coupling, λ_tr, over the square of the plasma energy in eV, times 0.97 for how fully 300 K excites the phonons, and times 0.94 for the rest: the current favours the states that scatter least, and the bands change within kT of the Fermi level. The rise with temperature and the value at 77 K are by Ziman's formula, which at 77 K lay 10 to 80% above the full Boltzmann equation in our tests.", "The wire is a square one along a, the best of three directions at right angles, whose walls scatter every electron diffusely. Wires in other directions may differ: in our two tests on cubic metals, they gave up to 7% more in NiAl, and about twice as much in ReO₃.", "The mean free path isn't scaled to the converged plasma energy, and its convergence with the mesh for the Fermi surface wasn't checked. With an eighth of the points on the mesh for the Fermi surface, the resistivity comes out within 1%, and the wire's differs by under 1%. The full mesh's density of states is within 3% of the converged one. The phonons' own mesh wasn't refined. At q = (0, 0, 0.5), q = (0.5, 0, 0.5) and q = (0.5, 0.5, 0.5) in the reciprocal axes of the cell that is given, where a distortion would double the primitive cell, the phonons are merely interpolated, so an instability there could be missed."]}, "run_times": {"this_property": ["PBEsol single point, 2 runs (10 atoms): 7 s (75 k-points) and 21 s (432 k-points) on 4 vCPUs (Intel Xeon).", "PBEsol relaxation (10 atoms, 196 k-points, 6 steps): 24 s on 4 vCPUs (Intel Xeon).", "PBEsol+SOC DFPT electron–phonon coupling with its ground state, Boltzmann resistivity and Eliashberg equations (10 atoms, 216 k-points, 8-point q-mesh, 4,096-point fine k- and q-mesh): 1.9 h on 60 vCPUs (Intel Xeon).", "Together these used 114 vCPU-hours."]}}